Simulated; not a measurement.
{"formula": "Cs2Mn3Te4", "space_group": "Ibam", "property": "lattice thermal conductivity", "of": {"temperature_K": 300}, "method": {"name": "the phonons' Boltzmann equation with three-phonon, four-phonon and isotope scattering but none by spins, and wave-like tunnelling between branches, on forces from r²SCAN+rVV10", "program": "The DFT code, phono3py 4.13 and FourPhonon 1.3, with our own scripts for the force constants", "known_error": "In our test of r²SCAN near 300 K on 44 crystals that are bonded in three dimensions, it lay typically 13% above single crystals' measured values and 50% above polycrystals', and one in ten was off by a factor of 2. None of those was a metal or a magnet, or held hydrogen."}, "notes": ["The conductivity is a mean over directions, for the perfect lattice as it is at 0 K, whether or not that survives to this temperature.", "The force constants were fitted to the forces in 78 randomly displaced supercells, with Born charges found by perturbation theory with PBEsol+U, on the crystal as relaxed in that, with a U of 3.9 eV on Mn.", "The forces are those of the antiferromagnetic state that was calculated, at 0 K. Heat that the spins carry is left out, and so is their scattering of phonons. That scattering would lower the lattice's part, above all where the spins are disordered. In our test at 300 K, MnF₂, MnO and MnTe, and NiO and Fe₂O₃ with a U, came out at 0.7 to 1.4 times their measured conductivities, but Cr₂O₃ at 3.4 times.", "The strongest bonds set the cubic forces' share, which says little of a loosely held atom.", "The carriers' medians are weighted by the heat that each mode carries, and that of the free path needn't be the product of the other two. These medians follow whichever modes still carry the heat, so more scattering can raise them.", "Branches are counted from the lowest at each wavevector.", "The phonons' mesh has 450 wavevectors, and a listed mode's share of the heat is that of all its equivalent wavevectors together. The modes nearest Γ also stand for the longer waves that the mesh misses, so their shares, and those of the lowest frequencies, depend on the mesh.", "Tunnelling between branches is in the conductivity, and is left out of the shares of the heat and of the medians.", "An element's sites are numbered in the order in which the structure lists them.", "The heat capacity and the diffusivity too are the vibrations' alone.", "Wavevectors q are in the reciprocal axes of the conventional cell.", "The values leave out spin–orbit coupling.", "The remaining notes are on the crystal's structure and ground state.", "Without a U, the gap in r²SCAN+rVV10 of a compound with moments on an open d shell can be several times too narrow.", "With spin–orbit coupling a gap in r²SCAN+rVV10 is usually too narrow, so it needn't be nearer the real one than the gap without.", "r²SCAN+rVV10 can choose the wrong magnetic order, or give one to a crystal that really has none."], "structure": {"cell": {"a": 6.39, "b": 12.702, "c": 15.402}, "sites": [["Cs", "8j", 0.2381, 0.3772, 0], ["Mn", "4a", 0, 0, 0.25], ["Mn", "8g", 0, 0.2552, 0.25], ["Te", "16k", 0.2376, 0.1286, 0.148]], "relaxed_in": "r²SCAN+rVV10", "starting_structure": "a measured one from the Crystallography Open Database"}, "values": {"conductivity_W_per_m_K": 1.0, "conductivity_by_axis_W_per_m_K": {"a": 1.2, "b": 1.1, "c": 0.92}, "isotopically_pure_conductivity_W_per_m_K": 1.1, "conductivity_in_100_nm_grains_W_per_m_K": 0.84, "conductivity_by_axis_within_one_100_nm_grain_W_per_m_K": {"a": 0.94, "b": 0.85, "c": 0.74}, "frequency_below_which_heat_is_carried_in_100_nm_grains_cm-1": {"50%": 34, "90%": 73}, "percent_of_heat_by_the_lowest_three_branches_in_100_nm_grains": 52, "lattice_thermal_diffusivity_mm2_per_s": 0.9, "isochoric_heat_capacity_MJ_per_m3_K": 1.16, "heat_carriers": {"median_free_path_nm": 17, "median_speed_km_per_s": 1.3, "median_lifetime_ps": 12, "percent_of_heat_capacity_that_carries_half_the_heat": 2.0}, "frequency_below_which_heat_is_carried_cm-1": {"50%": 30, "90%": 64}, "percent_of_heat_by_frequency_cm-1": {"0 to 20": 26, "20 to 40": 45, "40 to 60": 17, "60 to 80": 5, "80 to 100": 2, "100 to 120": 1, "over 120": 4}, "percent_of_heat_by_branch": {"1": 26, "2": 14, "3": 20, "4": 8, "5": 5, "6": 2, "7 to 54": 25}, "modes_that_carry_the_most_heat": [{"branch": 3, "at": "q = (1/9, 1/5, 0)", "equivalent_wavevectors": 4, "frequency_cm-1": 22, "speed_km_per_s": 2.6, "lifetime_ps": 30, "percent_of_heat": 2.2}, {"branch": 3, "at": "q = (0, 0, 1/5)", "equivalent_wavevectors": 2, "frequency_cm-1": 11, "speed_km_per_s": 2.5, "lifetime_ps": 74, "percent_of_heat": 2.1}, {"branch": 1, "at": "q = (0, 1/5, 0)", "equivalent_wavevectors": 2, "frequency_cm-1": 9, "speed_km_per_s": 1.6, "lifetime_ps": 130, "percent_of_heat": 2.1}, {"branch": 1, "at": "q = (1/9, 1/5, 2/5)", "equivalent_wavevectors": 8, "frequency_cm-1": 16, "speed_km_per_s": 1.3, "lifetime_ps": 76, "percent_of_heat": 1.9}, {"branch": 1, "at": "q = (1/9, 0, 0)", "equivalent_wavevectors": 2, "frequency_cm-1": 10, "speed_km_per_s": 1.6, "lifetime_ps": 100, "percent_of_heat": 1.9}, {"branch": 3, "at": "q = (0, 1/5, 0)", "equivalent_wavevectors": 2, "frequency_cm-1": 15, "speed_km_per_s": 2.8, "lifetime_ps": 37, "percent_of_heat": 1.7}, {"branch": 3, "at": "q = (1/9, 1/5, 1/5)", "equivalent_wavevectors": 8, "frequency_cm-1": 25, "speed_km_per_s": 2.6, "lifetime_ps": 13, "percent_of_heat": 1.6}, {"branch": 3, "at": "q = (1/9, 0, 0)", "equivalent_wavevectors": 2, "frequency_cm-1": 16, "speed_km_per_s": 2.7, "lifetime_ps": 31, "percent_of_heat": 1.5}], "heat_capacity_weighted_anharmonic_linewidth_percent_of_frequency": 1.7, "cubic_forces_at_classical_thermal_displacements_percent_of_harmonic": 25, "four_phonon_percent_of_heat_carrying_phonons_scattering": 14, "tunnelling_percent_of_conductivity": 10}, "ground_state": {"method": "r²SCAN+rVV10", "program": "dft", "energy_above_hull_meV_per_atom": 0, "magnetic_order": "antiferromagnetic"}, "notes_on_the_results": {"notes": ["The conductivity would be 19% higher without four-phonon scattering, and unchanged in the relaxation-time approximation.", "Our own correction for the longest sound waves, which phono3py's mesh samples poorly, gives 9% of the conductivity.", "The grains' walls are taken to scatter every phonon. The conductivity in grains includes 0.11 W/(m K) of tunnelling, which was calculated again with the walls' scattering added to the modes' widths. The values by axis within one grain include tunnelling.", "Tunnelling isn't calculated again for the mean values without four-phonon scattering and with one isotope of each element, but is held at 0.11 W/(m K).", "By the fitted force constants, the lowest optical mode at Γ is 38 cm⁻¹, with 63% of its kinetic energy on Te and 28% on Cs; and the lowest mode of the waves that double the cell, at q = (0, 1/2, 1/2), is 23 cm⁻¹, with 54% of its kinetic energy on Te, 31% on Cs and 15% on Mn (10% on Mn2). Under 40 cm⁻¹ the fit can be off by tens of cm⁻¹, and can hide a weak instability. A mode can be low because its atoms are heavy, so these shares needn't show which atom is held most loosely.", "A separate calculation of its harmonic spectrum, by frozen waves, found no imaginary mode at its own wavevectors."]}, "run_times": {"this_property": ["Drawing of randomly displaced supercells: 1 s on 4 vCPUs (AMD EPYC).", "r²SCAN+rVV10 single point, 82 runs (spin-polarised): from 27 s (54 atoms, 4 k-points) to 2.1 min (90 atoms, 2×2×2 k-mesh) on 16 vCPUs, summing to 82 min.", "PBEsol+U single point (18 atoms, 24 k-points, spin-polarised): 31 s on 4 vCPUs (AMD EPYC).", "PBEsol+U relaxation, 3 runs (18 atoms, spin-polarised): from 22 s (24 k-points, 5 steps) to 29 s (72 k-points, 2 steps) on 16 vCPUs (AMD EPYC), summing to 73 s.", "PBEsol+U single point with band energies, 2 runs (18 atoms, 72 k-points, spin-polarised): 40 s (bands at 23 k-points) and 71 s (bands at 58 k-points) on 16 vCPUs (AMD EPYC).", "PBEsol+U DFPT permittivity and Born charges with their ground state (18 atoms, 45 k-points, further k-points of its own for the field's response, spin-polarised): 2.3 min on 16 vCPUs (AMD EPYC).", "phono3py and FourPhonon, phonon Boltzmann transport with three-phonon scattering and randomly sampled four-phonon processes, after a fit of force constants to given forces (18 atoms, 450 three-phonon q-points): 3.8 min on 16 vCPUs (AMD EPYC).", "Together these used 24 vCPU-hours."]}}